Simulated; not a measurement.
{"step": "MoONCl2* + H* → MoONCl* + HCl*", "face": "β-Mo₂N(001)", "about": "Part of a network of reactions for the thermal atomic layer deposition of Mo2N on itself. The slab was cut from the crystal at rev-vdW-DF2's lattice (a = 4.244, c = 7.987 Å), and is 10.3 Å thick, with its lowest 67% of atoms held and Mo and N outermost. In rev-vdW-DF2 it had the lowest surface energy of 12 endings with the film's own formula, of 8 low-index faces that aren't polar, each in its smallest cell. In rev-vdW-DF2's tests of this slab with Cl, CO and an adatom, a finer k-mesh than the energies' moved an energy of adsorption by up to 0.03 eV (1.3%), a wider cell (where the site was the same) by 0.01 eV (0.4%), and more held layers by 0.01 eV (0.6%), where the percentages are of those energies' mean size. In rev-vdW-DF2 3.5% of the bulk crystal's phonon modes are imaginary, down to 125i cm⁻¹, so it may distort, though this slab didn't. By that functional's static energies this ending would take up more N wherever the film is stable, so a lone fragment here binds to a face that would probably be partly covered. Vibrations are taken on a rigid slab, so by the reduced mass the stretch of a bond to one of its N, other than H's, can be a quarter or more too low. The film is taken to be this form of the crystal, though it may grow in another, or be amorphous.", "method": "Plane-wave PAW DFT in our DFT code. rev-vdW-DF2 made the structures and vibrations, from starts that learned potentials proposed, and r²SCAN+rVV10, optB88-vdW and RPBE are single points on those structures. optB88-vdW is close kin to rev-vdW-DF2, so their agreement shows little, and RPBE has no dispersion, so it binds large fragments too weakly. A star marks what is adsorbed. Each fragment is alone in its cell on a clean face, where a film that grows is crowded and rough. Energies are electronic, with no zero-point energy unless they say so. The slab is Mo72N36, with its lowest 72 atoms held, in a cell of 1.08 nm² by 25 Å, with a dipole correction. Its k-mesh is 2×2 shifted for structures and 3×3 shifted for energies, which are extrapolated from a Gaussian smearing of 0.2 eV. Each energy had a search for lower electronic states. rev-vdW-DF2's also tested for a magnet, and the other methods have spin only where it found one. Reactants and products are each at their lowest found, and apart, from runs that aren't among those timed here.", "search": "The learned potential PET-MAD began 36 scans and 80 guesses with the bonds half made, and refined the lowest.", "known_errors": ["Against 9 binding energies of H, O and small molecules on Ru, Rh and Ir, derived from measurements, the mean absolute error was 0.33 eV (29% of the mean size) in rev-vdW-DF2, 0.49 (43%) in r²SCAN+rVV10, 0.33 (29%) in optB88-vdW and 0.29 (25%) in RPBE. In rev-vdW-DF2, all of them were too strong. RPBE's error is mostly that of NH₃ and two alkanes, which it binds too weakly or not at all. In rev-vdW-DF2, 7 differences between them of over 0.2 eV (0.61 on average) were 25% off, and 100% had the right sign. So rev-vdW-DF2 missed our pass mark (0.2 eV and 25%, with differences under 50% off and 85% right in sign). Trends between faces are barely tested. No measured case had a halogen, a precursor or a large ligand, or was on Mo or a compound.", "In all 26 whole reactions that were checked against tabulated enthalpies (of metal halides, carbonyls and RuO₄), all four methods put the way from the gaseous precursor to the film too far uphill, by a mean 1.6 to 1.9 eV a molecule (47% to 57% of the mean size). Their spread doesn't show this error, and how it's shared among the steps is unknown.", "A random 162 steps were searched again on PET-MAD alone, about three times as hard and from another seed. In rev-vdW-DF2 its top was over 0.1 eV lower (about 14% of a typical barrier) in 24, and that much higher in 11. Only 10 of the lower ones were converged saddles that lead to the products, and those were at most 0.5 eV lower.", "As a test of the program alone, VASP made r²SCAN+rVV10 single points on the same structures for 1099 steps of smaller fragments without spin. Its barriers differed from our DFT code's by a mean 0.004 eV (0.6% of their mean size), and by at most 0.03."], "outcome": "Its barrier is unknown, which doesn't show that the step is slow. The search with the potential found no path from these reactants to these products.", "reaction_energy_eV": {"rev-vdW-DF2": 2.0, "r²SCAN+rVV10": 2.17, "optB88-vdW": 1.94, "RPBE": 1.7, "range": "0.47 eV, 24% of their mean size (0.23 eV without RPBE)", "signs": "agree"}, "run_times": ["a search for a fragment's poses with the learned potential PET-MAD (113 atoms): 1,228 s on 16 vCPUs (AMD EPYC).", "a search for a step's saddles with the learned potential PET-MAD (114 atoms): 3,848 s on 16 vCPUs (AMD EPYC)."]}